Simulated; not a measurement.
{"formula": "K2Cd2OSe2", "space_group": "C2/m", "property": "orbital make-up of the electronic states", "method": {"name": "r²SCAN+rVV10, with Löwdin's projections of the states", "program": "our DFT code", "known_error": "In our tests on 61 crystals, our DFT code and VASP agreed within 0.05 eV on a centre and 1 point on a share nine times in ten, but another choice of orbitals often changes a share by 10 to 60% of itself, and typically moves a centre by 0.1 eV, or by 0.3 for an early metal's d and 0.7 for a metal's p."}, "notes": ["Our DFT code projects the states on free atoms' orbitals, made orthogonal by Löwdin's method, and our own script averages over energy, so counts and shares are approximate.", "A shell's centre is the mean energy of the middle 80% of its filled states, over all its element's atoms, and its marks are the means around their 10% and 90% points. Its count includes its share of the bonds, so a formally empty shell has one too.", "What a shell has below the lowest energy that is counted, as in the 2s bands of N, O and F, is left out, so its count can be short.", "In our tests against measurement (in arXiv:1505.05245 and arXiv:2007.11150), r²SCAN put the d states of Zn and Cd 1.6 to 3.2 eV too high.", "Energies are from the valence-band top, and states are counted down to −12 eV, or −17 for K 3p and Cd 4d. A shell may have gaps between its marks, so its centre is a mean and needn't be a level. Weight in a distant band can pull a mark far out, and the centre too.", "The shares of the highest filled and the lowest empty state are means over any states that are degenerate with them. Those within 0.3 eV can differ, since a flatter band nearby can outweigh that state.", "These states are calculated without spin–orbit coupling, which would split Se 4p.", "The remaining notes are on the crystal's structure and ground state.", "The gap of an oxide of Zn, Cd, In or tetravalent Sn in r²SCAN+rVV10 is often half the real one."], "caution": "Some of these results are doubtful; see the notes after them.", "structure": {"cell": {"a": 12.979, "b": 4.194, "c": 7.393, "beta": 120.93}, "sites": [["K", "4i", 0.4538, 0, 0.7124], ["Cd", "4i", 0.1815, 0, 0.0835], ["O", "2a", 0, 0, 0], ["Se", "4i", 0.1833, 0, 0.709]], "relaxed_in": "r²SCAN+rVV10", "starting_structure": "a calculated one from the Alexandria database"}, "values": {"filled_shells": {"K 3p": {"electrons_per_atom": 6.0, "centre_eV": -13.03, "lower_mark_eV": -13.2, "upper_mark_eV": -12.9}, "Cd 4d": {"electrons_per_atom": 10.0, "centre_eV": -7.58, "lower_mark_eV": -7.9, "upper_mark_eV": -7.1}, "O 2p": {"electrons_per_atom": 5.4, "centre_eV": -1.24, "lower_mark_eV": -4.0, "upper_mark_eV": -0.4}, "Se 4p": {"electrons_per_atom": 5.2, "centre_eV": -1.56, "lower_mark_eV": -3.7, "upper_mark_eV": -0.4}}, "shares_within_0.3_eV_of_the_valence_band_top_percent": {"Se 4p": 68, "O 2p": 25, "Cd 4d": 5, "the rest": 2}, "shares_within_0.3_eV_of_the_conduction_band_bottom_percent": {"Se 4p": 16, "O 2p": 1, "the rest": 82}, "shares_of_the_highest_filled_state_percent": {"Se 4p": 73, "O 2p": 21, "Cd 4d": 5, "the rest": 1}, "shares_of_the_lowest_empty_state_percent": {"Se 4p": 12, "the rest": 87}}, "ground_state": {"method": "r²SCAN+rVV10", "program": "our DFT code", "energy_above_hull_meV_per_atom": 31, "magnetic_order": "none"}, "notes_on_the_results": {"notes": ["The highest energy at which K 3p holds most of the states is −12.85 eV, and the next band begins 0.55 eV above that.", "The rest of the states lies in shells that aren't named, such as most elements' outer s, or in no orbital, as between the atoms. At the conduction-band bottom it is so large that the named shells are a poor description. Most metals' empty p shells aren't projected on, so their neighbours' counts and shares take in part of that weight."]}, "run_times": {"this_property": ["Our DFT code, r²SCAN+rVV10 single point with density of states (7 atoms, 7×7×7 k-mesh, 15×15×15 k-mesh for the density of states): 71 s on 16 vCPUs (Intel Xeon)."]}}